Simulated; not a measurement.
{"formula": "Ba3GdRu2O9", "space_group": "P6_3/mmc", "property": "a calculation that gave no result", "of": {"calculation": "magnetocrystalline anisotropy", "settings": {"functional": "r2SCAN", "self-consistent": true}}, "method": {"name": "magnetocrystalline anisotropy, for the crystal as relaxed in r²SCAN", "program": "dft"}, "notes": ["The remaining notes are on the crystal's structure and ground state.", "r²SCAN can choose the wrong magnetic order, or give one to a crystal that really has none."], "caution": "The crystal's structure or ground state is in some doubt; see the notes after the results.", "structure": {"cell": {"a": 5.931, "c": 14.608}, "sites": [["Ba", "2b", 0, 0, 0.25], ["Ba", "4f", "1/3", "2/3", 0.1007], ["Gd", "2a", 0, 0, 0], ["Ru", "4f", "1/3", "2/3", 0.6626], ["O", "6h", 0.5111, 0.0222, 0.25], ["O", "12k", 0.1764, 0.3528, 0.5904]], "relaxed_in": "r²SCAN", "starting_structure": "a measured one from the Crystallography Open Database"}, "ground_state": {"method": "r²SCAN", "program": "dft", "energy_above_hull_meV_per_atom": 0, "magnetic_order": "antiferromagnetic"}, "notes_on_the_results": {"notes": ["The anisotropy is not settled, since the spins' response to spin–orbit coupling comes out unstable. An unstable response may be the method's fault, or the calculated collinear order may be no minimum.", "The remaining notes are on the crystal's structure and ground state.", "Without a U, the gap in r²SCAN of a compound with moments on an open d shell can be several times too narrow.", "The ground state leaves out spin–orbit coupling, which is strong on Ru, and can change or remove the moments, and with them the order and any gap."]}, "run_times": {"this_calculation": ["r²SCAN single point with force-theorem magnetic anisotropy, stopped by an error, 2 runs (60 atoms, 30 k-points, spin-polarised): 8.0 to 9.8 min each on 16 vCPUs (AMD EPYC).", "r²SCAN single point with force-theorem magnetic anisotropy, stopped by an error (60 atoms, 30 k-points, spin-polarised): 24 min on 32 vCPUs (AMD EPYC).", "Together these used 18 vCPU-hours."]}}